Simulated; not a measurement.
{"formula": "AgNiPuO6", "space_group": "P-31c", "property": "relaxed structure and formation energy", "method": {"name": "r²SCAN+U (U = 2.4 eV on Ni and 1 eV on Pu)", "program": "dft", "known_error": "On 18 oxides and halides of Np and Pu in our tests, each left out of the fit of its elements' energies, it missed measured formation enthalpies by 0.04 eV per atom on average, but, partly against estimated enthalpies, it put some halides 0.05 to 0.27 too low."}, "notes": ["A learned potential took the relaxation's first steps, and DFT finished it. No distortion of lower symmetry was looked for, except any that an order of spins or orbitals brings, so the crystal may be unstable against one.", "The values with spin–orbit coupling rest on a further run, with no atom moved and the spins started along c. All the others leave it out.", "The hull is built from a list of measured and predicted phases of these elements, in the same method. Most of those were relaxed by a learned potential and then loosely by DFT, which in a few left the potential's cell as it was.", "The energies of the metals with a U, and of O₂, F₂ and Cl₂, each have a shift that is fitted to measured formation enthalpies.", "The density takes Pu's mass number as 244.", "The formation energy is relative to fcc Ag, Ni's fitted energy, Pu's fitted energy and O₂'s fitted energy.", "Our list of phases has no other structure of this formula, so none was compared.", "The moments on plutonium are the spins alone, without the orbital moment, which opposes the spin and is usually as large or larger. The real moments on plutonium, and their order, may be quite different, or they may vanish.", "Plutonium has no stable isotope, so this crystal is radioactive.", "The formation energy isn't corrected for spin–orbit coupling.", "r²SCAN+U can choose the wrong magnetic order, or give one to a crystal that really has none."], "caution": "Some of these results are doubtful; see the notes after them.", "values": {"formation_energy_eV_per_atom": -1.322, "energy_above_hull_meV_per_atom": 220, "band_gap_eV": 0.0, "states_at_fermi_level_per_eV_per_atom": 0.13, "unenhanced_sommerfeld_coefficient_mJ_per_K2_per_mol_of_atoms": 0.31, "density_g_per_cm3": 7.76, "volume_Å3_per_atom": 12.05, "magnetic_order": "ferrimagnetic", "kind_of_order_is_decided_in_this_method": true, "net_moment_μB_per_formula_unit": 0.98, "band_gap_with_spin_orbit_eV": 0.0, "states_at_fermi_level_with_spin_orbit_per_eV_per_atom": 0.17, "dimensions_of_bonding": 3, "is_polar": false, "nearest_neighbours_Å": {"Pu–O": 2.0, "Ni–O": 2.01, "Ag–O": 2.2}, "neighbours": {"Ag": "6 O at 2.20 Å [AgO₆ octahedron]", "Ni": "6 O at 2.01 Å [NiO₆ octahedron, angles 83 to 94°]", "Pu": "6 O at 2.00 Å [PuO₆ octahedron, angles 84 to 94°]", "O": "1 Pu at 2.00 Å, 1 Ni at 2.01 Å and 1 Ag at 2.20 Å"}, "shortest_distances_of_other_pairs_Å": {"Ni–Pu": 2.99, "Ag–Ni": 3.79, "Ag–Pu": 3.79}, "lowest_mixture_of_other_formulas": [{"formula": "AgNiO2", "space_group": "P6_3/mmc", "share_of_atoms": 0.444, "formation_energy_eV_per_atom": -0.76, "structure_is_from": "the Materials Project"}, {"formula": "PuO2", "space_group": "Fm-3m", "share_of_atoms": 0.333, "formation_energy_eV_per_atom": -3.613, "structure_is_from": "the Materials Project"}, {"formula": "O2", "share_of_atoms": 0.222}], "energy_above_that_mixture_meV_per_atom": 220}, "structure": {"cell": {"a": 5.175, "c": 9.349}, "sites": [["Ag", "2b", 0, 0, 0], ["Ni", "2c", "1/3", "2/3", 0.25], ["Pu", "2d", "2/3", "1/3", 0.25], ["O", "12i", 0.0012, 0.3481, 0.6349]], "relaxed_in": "r²SCAN+U (U = 2.4 eV on Ni and 1 eV on Pu)", "before_relaxation": {"source": "a calculated one from the Alexandria database", "space_group": "P-31c", "cell": {"a": 5.283, "c": 9.386}, "sites": [["Ag", "2b", 0, 0, 0], ["Ni", "2c", "1/3", "2/3", 0.25], ["Pu", "2d", "2/3", "1/3", 0.25], ["O", "12i", 0.0079, 0.3565, 0.6351]]}}, "notes_on_the_results": {"notes": ["The states at the Fermi level are averaged over about 0.1 eV. Its bands overlap so little that this average may be what gives it most of them, so they and the Sommerfeld coefficient are only rough.", "Through its 6 O, Ag shares corners with 6 Ni and 6 Pu. Through its 6 O, Ni shares edges with 3 Pu, and corners with 6 Ag. Through its 6 O, Pu shares edges with 3 Ni, and corners with 6 Ag.", "Occupations of the d and f shells' natural orbitals, out of 1 for each spin, with U = 2.4 eV on Ni and 1 eV on Pu: Ni, majority 0.99, 0.98 × 2, 0.95 × 2 and minority 0.99 × 2, 0.98, 0.21 × 2; Pu, majority 0.99, 0.53 × 2, 0.51, 0.22, 0.21 × 2 and minority 0.37, 0.34 × 2, 0.22 × 2, 0.18, 0.01. These 5f orbitals are found without spin–orbit coupling, which would mix them, so the real states are combinations of them.", "The electrons with a U may settle in several states, and this is the lowest that a search found in this cell.", "It has no gap, as the valence and conduction bands overlap, by at least 0.04 eV.", "With spin–orbit coupling it has no gap, as the valence and conduction bands, of both spins together, overlap by at least 0.14 eV. Without it there is none, as they overlap by at least 0.04 eV. The two overlaps come from different k-points, so a change in them needn't all be the coupling's.", "The crystal comes out as a metal with its U, which suits insulators: a U favours moments, and an order of charges or orbitals that would open a gap can be missed."]}, "run_times": {"relaxation_and_ground_state": ["The learned potential PET-OMat, first guess at the structure, which DFT may not use (18 atoms): 8 s on 4 vCPUs (Intel Xeon).", "r²SCAN+U single point, 19 runs (18 atoms): from 21 s (108 k-points, light settings) to 1.9 min (48 k-points, spin-polarised) on 4 vCPUs, summing to 13 min.", "r²SCAN+U single point, 17 runs (spin-polarised): from 15 s (18 atoms, 108 k-points, light settings) to 16 min (36 atoms, 300 k-points) on 16 vCPUs, summing to 34 min.", "r²SCAN+U search for the lowest filling of the orbitals, 2 runs (18 atoms, spin-polarised, light settings): 13 s (18 k-points) and 5.2 min (12 k-points) on 4 vCPUs.", "r²SCAN+U relaxation, 6 runs: from 99 s (18 atoms, 108 k-points, spin-polarised, 6 steps) to 17 min (36 atoms, 90 k-points, spin-polarised, 8 steps) on 16 vCPUs, summing to 32 min.", "r²SCAN+U single point with band energies, 3 runs (18 atoms, 600 k-points, spin-polarised): from 75 s (bands at 9 k-points) to 88 s (bands at 441 k-points) on 16 vCPUs (Intel Xeon), summing to 4.1 min.", "r²SCAN+U single point with density of states (18 atoms, 108 k-points, 864-point k-mesh for the density of states, spin-polarised): 36 s on 16 vCPUs (Intel Xeon).", "r²SCAN+U+SOC single point with density of states (18 atoms, 108 k-points, 864-point k-mesh for the density of states): 6.9 min on 16 vCPUs (Intel Xeon).", "r²SCAN+U+SOC single point with band energies (18 atoms, 108 k-points, bands at 17 k-points): 2.8 min on 16 vCPUs (Intel Xeon).", "Together these used 23 vCPU-hours."]}}